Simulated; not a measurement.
{"formula": "Lu2CBr2", "space_group": "R-3m", "property": "spin–orbit splittings at the band edges", "method": {"name": "r²SCAN with spin–orbit coupling", "program": "dft", "known_error": "In our tests on 11 semiconductors with no atom heavier than tellurium, r²SCAN's split-off energies were typically 5% under the measured ones (in Carrier and Wei, arXiv:cond-mat/0403409), while its gaps are usually too narrow, and its spin splittings have had only one test against measurement (Sakano et al., arXiv:1205.3005)."}, "notes": ["The bands, and so the gap, were made self-consistent with spin–orbit coupling, with no atom moved.", "The crystal has an inversion, which with time reversal keeps every level twofold, so no band's spins are split.", "Coordinates of k are in the reciprocal axes of the conventional cell.", "The remaining notes are on the crystal's structure and ground state.", "The gap in r²SCAN+rVV10 is typically 20 to 30% too narrow, by our tests."], "structure": {"cell": {"a": 3.638, "c": 28.703}, "sites": [["Lu", "6c", 0, 0, 0.3778], ["C", "3a", 0, 0, 0], ["Br", "6c", 0, 0, 0.2229]], "relaxed_in": "r²SCAN+rVV10", "starting_structure": "a calculated one, made by putting other elements into a structure from the Materials Project or the Crystallography Open Database and relaxing it with the learned potential PET-OMat"}, "values": {"r²SCAN_gap_without_the_coupling_eV": 1.13, "r²SCAN_gap_with_the_coupling_eV": 1.08, "valence_top_at": "Γ", "conduction_bottom_at": "zone-boundary point k = (0.5, 0, 0.5)", "valence_spin_splitting_meV": 0, "valence_spin_splitting_coefficient_α_eV_Å": 0, "conduction_spin_splitting_meV": 0, "conduction_spin_splitting_coefficient_α_eV_Å": 0}, "ground_state": {"method": "r²SCAN+rVV10", "program": "dft", "energy_above_hull_meV_per_atom": 0, "magnetic_order": "none"}, "notes_on_the_results": {"notes": ["Without the coupling, neither edge is a threefold level that lies clear of the other bands, so no split-off energy is given."]}, "run_times": {"this_property": ["r²SCAN single point, 2 runs (5 atoms): 4 s (100 k-points) and 9 s (432 k-points) on 4 vCPUs (Intel Xeon).", "r²SCAN single point with band energies, 2 runs (5 atoms, 100 k-points): 6 s (bands at 34 k-points) and 10 s (bands at 81 k-points) on 4 vCPUs (Intel Xeon).", "r²SCAN+SOC single point with band energies (5 atoms, 100 k-points, with a search for the band edges over many further k-points): 9 s on 16 vCPUs (Intel Xeon).", "Together these used 4.3 vCPU-minutes."]}}